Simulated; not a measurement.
{"material": "amorphous Si₈₅B₁₅ oxynitride with 75% N", "family": "silicate glasses and oxynitrides", "design": {"base": "Si", "second": "B", "second_percent": 15, "third": null, "third_percent": 0, "fourth": null, "fourth_percent": 0, "nitrogen": 75}, "nominal_atomic_percent": {"B": 6.25, "N": 43.75, "O": 14.58, "Si": 35.42}, "method": "The learned potential PET-MAD-S 1.6 cooled 6 melts of about 99 atoms (starting temperature 3900 to 4100 K) at 110 K/ps, with its pressure corrected to DFT's, to 45% of their starting temperature, and then to 300 K in a few ps. r²SCAN+rVV10 then relaxed each glass's atoms and volume at 0 K. Springs kept the hot anions from pairing. So fast a quench leaves more disorder than a real glass has, and the composition may really crystallise or unmix. VASP then calculated the cells in r²SCAN+rVV10 at one k-point, without spin. A cell counts as relaxed if no force is over 0.15 eV/Å. A learned potential proposes how the ions follow a strain or a field, and directions in which it slides are pinned. That can leave one cell's modulus a fifth too high. The moduli are Voigt's averages, an upper bound. Neighbours are counted within 1.32 times the cation's usual distance to its three nearest anions, and their means are over the cations. The mean bond length averages each kind of bond's median. The formation energy is from the elements' crystals and molecules, whose runs had their own cutoff and k-meshes, with no correction. The electrons' responses are plain r²SCAN's. The spectrum is of independent electrons on a finer mesh, with the empty bands raised by HSE06's shift. Tauc's line is fitted where α is 30,000 to 200,000 per cm, and no gap is given where it ends well below the cells' lowest transitions. The index is at 633 nm, from ε∞ in a finite field, with that spectrum's dispersion.", "check_against_measurements": {"summary": "Against measurements on dense films and bulk glasses of oxides and oxynitrides, this method's mean error, and its root-mean-square error in a change, were: density 1% low and 5% (45 cases); Young's modulus 18% low and 21% (29 cases); index 1% high and 3% (34 cases); dielectric constant κ 3% low and 37% (76 cases); Tauc gap 13% low and 23% (31 cases, and 1 with no value). Over amorphous materials of all sorts, they were 1% high and 2% for 50 bond lengths, and 1% high and 13% for 53 coordination numbers. No formation energy or thermal conductivity was compared.", "properties": {"density": {"bar": "met", "least_change_taken_as_resolved": "12%"}, "Young's modulus": {"bar": "missed, with an error in a change of 21% (23% among films), against a bar of 11% and 64% for predicting no change", "least_change_taken_as_resolved": "26%"}, "refractive index": {"bar": "missed, with an error in a change of 4.1% among films, against a bar of 3.5% and 19% for predicting no change", "least_change_taken_as_resolved": "7%"}, "dielectric constant κ": {"bar": "missed, with an error in a change of 37% (45% among films), against a bar of 15% and 90% for predicting no change", "least_change_taken_as_resolved": "45%"}, "Tauc gap": {"bar": "missed, with an error in a change of 23%, against a bar of 9% and 39% for predicting no change", "least_change_taken_as_resolved": "26%"}, "mean bond length": {"bar": "missed, with an error in a change of 2.7% among films, against a bar of 2% and 22% for predicting no change", "least_change_taken_as_resolved": "4%"}, "mean coordination number": {"bar": "missed, with an error in a change of 13% (15% among films), against a bar of 10% and 69% for predicting no change", "least_change_taken_as_resolved": "17%"}}}, "density_g_per_cm3": {"mean": 2.834, "standard_error": 0.039, "cells": 6}, "youngs_modulus_gpa": {"mean": 208.38, "standard_error": 7.273, "cells": 6}, "refractive_index": {"mean": 1.911, "standard_error": 0.008, "cells": 4}, "static_dielectric_constant": {"mean": 7.068, "standard_error": 0.085, "cells": 4}, "tauc_gap_ev": {"mean": 4.654, "standard_error": 0.096, "cells": 4}, "mean_coordination": {"mean": 3.838, "standard_error": 0.013, "cells": 6}, "mean_bond_length_angstrom": {"mean": 1.687, "standard_error": 0.002, "cells": 6}, "formation_energy_ev_per_atom": {"mean": -1.447, "standard_error": 0.013, "cells": 6}, "reuss_lower_bound_on_youngs_modulus_gpa": 201.565, "neighbours": {"B": {"N": {"number": 2.703, "median_distance_angstrom": 1.454}, "O": {"number": 0.297, "median_distance_angstrom": 1.381}}, "N": {"B": {"number": 0.386, "median_distance_angstrom": 1.454}, "Si": {"number": 2.591, "median_distance_angstrom": 1.739}}, "O": {"B": {"number": 0.126, "median_distance_angstrom": 1.381}, "Si": {"number": 1.908, "median_distance_angstrom": 1.639}}, "Si": {"N": {"number": 3.195, "median_distance_angstrom": 1.739}, "O": {"number": 0.79, "median_distance_angstrom": 1.639}}}, "spectrum": {"note": "Near and below the gap it includes the defect states that so fast a quench leaves.", "photon_energy_ev": [3.7, 4.2, 4.7, 5.2, 5.7, 6.2, 6.7, 7.2, 7.7], "epsilon_2": [0.0, 0.003, 0.042, 0.106, 0.378, 0.689, 1.104, 1.557, 2.107]}, "notes_on_the_results": {"remarks": ["HSE06's highest filled and lowest empty levels at Γ, which may be a defect's, lie 4.60, 4.24, 3.96, 5.19 eV apart in the cells. It puts the six levels on each side of the gap 0.93 eV further apart, on average, than r²SCAN does.", "Tauc's line is fitted to the cells' mean r²SCAN spectrum of independent electrons, raised by that much, where α is 30,000 to 200,000 cm⁻¹. α first reaches 10,000 cm⁻¹ at 5.10 eV and 100,000 cm⁻¹ at 6.25 eV.", "The cells' own indices are 1.916, 1.888, 1.927, 1.912, and those cells' mean density is 2.878 g/cm³."]}, "run_times": ["melt and quench on the learned potential PET-MAD-S 1.6 (with VASP's single points, to correct its pressure), 5 runs (96 to 103 atoms): 5,996 to 6,581 s each on 4 vCPUs (AMD EPYC).", "r²SCAN+rVV10 relaxation in VASP, 6 runs (96 to 103 atoms): 166 to 483 s each on 16 vCPUs (AMD EPYC, Intel Xeon).", "r²SCAN response to a field in VASP, 4 runs (96 to 103 atoms): 646 to 1,127 s each on 16 vCPUs (AMD EPYC).", "r²SCAN+rVV10 force constants in VASP, 4 runs (96 to 103 atoms): 278 to 650 s each on 16 vCPUs (AMD EPYC, Intel Xeon).", "r²SCAN+rVV10 elastic constants in VASP, 6 runs (96 to 103 atoms): 389 to 716 s each on 16 vCPUs (AMD EPYC, Intel Xeon).", "HSE06 levels in VASP, 4 runs (96 to 103 atoms): 82 to 117 s each on 16 vCPUs (AMD EPYC).", "r²SCAN optical spectrum in VASP, 4 runs (96 to 103 atoms): 309 to 516 s each on 16 vCPUs (AMD EPYC, Intel Xeon).", "melt and quench on the learned potential PET-MAD-S 1.6 (101 atoms): 6,963 s on 4 vCPUs (AMD EPYC)."]}